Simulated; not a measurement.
{"formula": "GdPtP", "space_group": "P-6m2", "property": "surface energy and work function", "of": {"face": "(1 0 -1 1)", "terminations": ["Pt, with Gd at 0.44 Å beneath it as cut", "P, with Gd at 0.44 Å beneath it as cut"]}, "method": {"name": "r²SCAN on a slab", "program": "dft", "known_error": "In our r²SCAN tests on four faces of Fe and Ni, work functions were 0.25 to 1.0 eV too low, and Fe's mean surface energy matched measurement; other magnets' are untested."}, "notes": ["The slab was started in the crystal's magnetic order, and no other was tried at the face.", "The surface stress is rough: in our test on one face of a metal, it went from 0.8 to 1.9 N/m with the mesh and the thickness.", "The moments are sizes, for each element's outermost atoms, however deep those lie. Each is within a sphere whose radius is about 0.4 of its atom's shortest bond, so a change in that bond at the face changes the value by that alone.", "The cut breaks 13.6 Gd–P (3.10 Å), 13.6 Gd–Pt (3.10 Å) and 4.5 Pt–P (2.38 Å) bonds per nm², for the two new faces together.", "The slab's two sides differ, so its energy and stress are their means, and any pair of numbers is in the order of the terminations.", "The slab is bare and stoichiometric. A learned potential (PET-OMat, with Tb for Gd) chose its cut and starting positions, from which r²SCAN relaxed it, with its middle held. A reconstruction may have been missed, and no other thickness was tried.", "The values leave out spin–orbit coupling.", "The remaining notes are on the crystal's structure and ground state.", "r²SCAN can choose the wrong magnetic order in a metal."], "structure": {"cell": {"a": 4.125, "c": 3.955}, "sites": [["Gd", "1a", 0, 0, 0], ["Pt", "1d", "1/3", "2/3", 0.5], ["P", "1f", "2/3", "1/3", 0.5]], "relaxed_in": "r²SCAN", "starting_structure": "a calculated one from the Materials Project", "slab": {"atoms": 12, "thickness_A": 10.6, "surface_cell": {"a": 4.12, "b": 5.71, "gamma": 68.8}}}, "values": {"mean_surface_energy_J_per_m2": 1.2, "work_function_eV": [3.69, 3.89], "mean_tensile_surface_stress_averaged_over_directions_N_per_m": 0.4, "outer_atoms_move_out_from_slab_middle_A": [{"Pt": -0.29}, {"P": -0.17}], "moment_within_spheres_of_topmost_atoms_μB": [{"Gd": 7.14}, {"Gd": 7.07}], "their_moment_within_spheres_in_the_crystal_μB": [{"Gd": 7.09}, {"Gd": 7.09}]}, "ground_state": {"method": "r²SCAN", "program": "dft", "energy_above_hull_meV_per_atom": 0, "magnetic_order": "ferromagnetic"}, "run_times": {"this_property": ["The learned potential PET-OMat, first guess at the structure, which DFT may not use (3 atoms): 9 s on 4 vCPUs (AMD EPYC).", "The learned potential PET-OMat, screening and relaxations of candidate slabs, 3 runs (at most 96 atoms): from 23 s (1 face) to 2.0 min (12 faces) on 16 vCPUs, summing to 3.0 min.", "r²SCAN relaxation in a fixed cell, 4 runs (spin-polarised, cell with vacuum): from 44 s (12 atoms, 81 k-points, 6 steps) to 2.4 min (24 atoms, 54 k-points, 6 steps) on 16 vCPUs (AMD EPYC), summing to 4.7 min.", "r²SCAN single point, 5 runs (spin-polarised): from 32 s (6 atoms, 1,904 k-points) to 2.1 min (24 atoms, 112 k-points, cell with vacuum) on 16 vCPUs (AMD EPYC), summing to 5.3 min.", "r²SCAN single point, 2 runs (3 atoms, spin-polarised): 1.7 min (3,724 k-points) and 4.0 min (4,900 k-points) on 4 vCPUs (AMD EPYC).", "Together these used 3.8 vCPU-hours.", "These runs were for 4 cuts of its faces together."]}}